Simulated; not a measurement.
{"formula": "Sr3Au2Sn", "space_group": "P4/mmm", "property": "orbital make-up of the electronic states", "method": {"name": "r²SCAN, with Löwdin's projections of the states", "program": "our DFT code", "known_error": "In our tests on 61 crystals, our DFT code and VASP agreed within 0.05 eV on a centre and 1 point on a share nine times in ten, but another choice of orbitals often changes a share by 10 to 60% of itself, and typically moves a centre by 0.1 eV, or by 0.3 for an early metal's d and 0.7 for a metal's p."}, "notes": ["Our DFT code projects the states on free atoms' orbitals, made orthogonal by Löwdin's method, and our own script averages over energy, so counts and shares are approximate.", "A shell's centre is the mean energy of the middle 80% of its filled states, over all its element's atoms, and its marks are the means around their 10% and 90% points. Its count includes its share of the bonds, so a formally empty shell has one too.", "Energies are from the Fermi level, and states are counted down to −12 eV, or −17 for Sn 5s and Sn 5p. A shell may have gaps between its marks, so its centre is a mean and needn't be a level. Weight in a distant band can pull a mark far out, and the centre too.", "Densities of states are of both spins, and are converged to about 5%, except beside narrow peaks and in dips. Those at the Fermi level are averaged over about 0.1 eV, so beside a steep edge they take in its tail.", "The rest of the states lies in shells that aren't named, such as most elements' outer s, or in no orbital, as between the atoms. Most metals' empty p shells aren't projected on, so their neighbours' counts and shares take in part of that weight.", "The empty d shell of Sr is projected on for the shares, and not for the counts.", "The d shell of Sr is wide enough to take in part of the neighbours' states, so its weight at the Fermi level can be too high.", "These states are calculated without spin–orbit coupling, which would split Au 5d and Sn 5p."], "values": {"filled_shells": {"Au 5d": {"electrons_per_atom": 9.9, "centre_eV": -4.57, "lower_mark_eV": -4.9, "upper_mark_eV": -4.1}, "Sn 5s": {"electrons_per_atom": 1.8, "centre_eV": -6.91, "lower_mark_eV": -7.9, "upper_mark_eV": -4.2}, "Sn 5p": {"electrons_per_atom": 3.5, "centre_eV": -1.53, "lower_mark_eV": -3.2, "upper_mark_eV": -0.6}}, "states_at_the_fermi_level_per_eV_per_atom": 0.53, "mean_states_per_eV_per_atom_in_ranges_from_the_fermi_level": {"−1.5 to 0 eV": 0.45, "−0.3 to 0 eV": 0.56, "0 to 0.3 eV": 0.53, "0 to 1.5 eV": 0.54}, "shares_at_the_fermi_level_percent": {"Sr 4d": 52, "Sn 5p": 15, "Au 5d": 2, "Sn 5s": 1, "the rest": 30}, "states_at_the_fermi_level_per_eV_per_atom_of_its_element": {"Sr 4d": 0.55, "Au 5d": 0.035, "Sn 5s": 0.027, "Sn 5p": 0.48}}, "structure": {"cell": {"a": 3.836, "c": 11.956}, "sites": [["Sr", "1a", 0, 0, 0], ["Sr", "2g", 0, 0, 0.3196], ["Au", "2h", 0.5, 0.5, 0.1582], ["Sn", "1d", 0.5, 0.5, 0.5]], "relaxed_in": "r²SCAN", "starting_structure": "a calculated one from the Alexandria database"}, "ground_state": {"method": "r²SCAN", "program": "our DFT code", "energy_above_hull_meV_per_atom": 68, "magnetic_order": "none"}, "notes_on_the_results": {"notes": ["Within 1.5 eV of the Fermi level the density of states, per eV and atom and averaged over about 0.1 eV, is highest (0.62) at +1.15 eV. Within 1.5 eV of the Fermi level it is lowest (0.25) at −0.50 eV."]}, "run_times": {"this_property": ["Our DFT code, r²SCAN single point with density of states, 2 runs (6 atoms, 243 k-points, 1,734-point k-mesh for the density of states): 35 s each on 4 vCPUs (AMD EPYC).", "Of these, the runs added for the analysis of the shells (methods run: r²SCAN) used 2.3 vCPU-minutes.", "Of these, the runs added for the analysis of the Fermi level (methods run: r²SCAN) used 2.3 vCPU-minutes.", "A calculation may also rest on runs that weren't added for it."]}}